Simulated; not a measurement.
{"formula": "CdZnO2", "space_group": "Pna2_1", "property": "point defect", "of": {"defect": "N on O's site", "site": ["O", "4a", 0.1004, 0.1423, 0.4069]}, "method": {"name": "r²SCAN supercell at one k-point, searched from several starting structures in PBEsol, corrected for its size, and set against HSE06's band edges", "program": "VASP 6.6.1, with our DFT code for the band edges and the permittivity, and pydefect 0.10.1 for the correction", "known_error": "Twenty-four acceptors' levels were 0.26 eV from measured ones on average, and mostly too deep; formation energies were 0.5 eV off for Schottky and Frenkel pairs, nearly all in halides, and a like calculation of neutral oxygen vacancies was 0.8 eV off."}, "notes": ["N₂ and O₂ are taken as no richer than at 1000 K and 1 bar, and all else is at 0 K.", "The remaining notes are on the crystal's structure and ground state.", "The gap of an oxide of Zn, Cd, In or tetravalent Sn in r²SCAN is often half the real one."], "caution": "Some of these results are doubtful; see the notes after them.", "structure": {"cell": {"a": 5.896, "b": 6.891, "c": 5.452}, "sites": [["Cd", "4a", 0.0898, 0.1229, 0], ["Zn", "4a", 0.0765, 0.6266, 0.0028], ["O", "4a", 0.0614, 0.6076, 0.3634], ["O", "4a", 0.1004, 0.1423, 0.4069]], "relaxed_in": "r²SCAN", "starting_structure": "a calculated one from the Alexandria database"}, "values": {"host_band_gap_eV": 1.6, "stable_charges": [0, -1], "transition_levels": [{"charges": "0/-1", "above_valence_band_eV": 1.4, "below_conduction_band_eV": 0.2}], "formation_energy_with_fermi_level_at_valence_band_top_eV": {"+1": 3.13, "0": 3.09, "-1": 4.49}, "formation_energy_with_fermi_level_in_mid_gap_eV": 3.09, "growth_for_these_energies": {"favours_the_defect": "most", "chemical_potentials_from_elements_at_0_K_eV": {"N": -1.03, "O": -2.51}, "in_equilibrium_with": ["the phases into which the crystal would decompose, in its place", "elemental Cd", "N₂ gas at 1000 K and 1 bar", "solid CdO from the Materials Project"]}, "unpaired_electrons": {"0": 1, "-1": 0}, "capture_of_a_carrier": {"charge_before": -1, "captures": "hole", "zero_phonon_line_eV": 1.4, "relaxation_energy_eV": 0.34, "mean_phonon_energy_meV": 37, "huang_rhys_factor": 9.3, "classical_barrier_to_nonradiative_capture_eV": 0.81, "emission_peak_if_radiative_eV": 1.05, "emission_width_at_300_K_eV": 0.34}}, "ground_state": {"method": "r²SCAN", "program": "our DFT code", "energy_above_hull_meV_per_atom": 41, "magnetic_order": "none"}, "notes_on_the_results": {"notes": ["Charges from +1 to −1 were calculated, in a supercell of 64 atoms whose images lie 10.6 Å apart. There, at one mean-value k-point, away from Γ, VASP relaxed 13 defect structures with PBEsol, and then, with r²SCAN, the best at each charge that the defect held. A relaxation stops, often at its first step in the second functional, once it is predicted to gain under 4 meV more in the first or 8 meV in the second, and that gain is counted. One that runs out of steps may have up to 50 meV left. The size correction (after Kumagai and Oba) uses a static permittivity of 10.1 to 11.1 by axis, from our DFT code's perturbation theory with r²SCAN. That functional gives this crystal a direct gap of only 0.48 eV, so the permittivity is a rough one, from a coarse k-mesh that avoids the points of high symmetry. Of two sites it is on the one that is lowest at a charge of −1, by 0.10 eV in PBEsol. Its other charges were started only there, and on another site its levels may differ.", "Aligned by the mean electrostatic potential, HSE06's valence-band top lies 0.81 eV below r²SCAN's, and its conduction-band bottom 0.32 eV above r²SCAN's, whose gap is 0.47 eV with the supercell's settings. Unless it is said below, a deep level stays put while those edges move, so its depth changes by that edge's shift.", "No positive state was found to be stable in the gap (though the crossing (+1/0) lies only 0.04 eV inside the valence band).", "At a charge of −1, it has 2 Zn at 1.92 Å and 2 Cd at 2.16 Å, where O had 2 Zn at 1.98 Å and 2 Cd at 2.21 Å. At a charge of 0, with one unpaired electron and 53% of the atoms' spin on one N, it has 2 Zn at 1.95 Å and 2 Cd at 2.21 to 2.25 Å, where O had 2 Zn at 1.98 Å and 2 Cd at 2.21 Å.", "These energies put the crystal 41 meV per atom above its competing phases of other formulas, so it is taken as level with them, which narrows the chemical potentials' range or fixes them.", "At a charge of −1 the defect can capture a hole from the valence-band top, which frees 1.40 eV. The atoms then move, by 2.5 amu^½ Å in mass-weighted distance, and give 0.34 eV to phonons, so the emission peaks at 1.05 eV. Of that relaxation, 0.16 eV is the correction for the cell's size, mostly for the ions' polarisation beyond it. The motion and its forces are only those within the cell. By the forces that set off that motion, the phonons' mean energy is 37 meV, and so the Huang–Rhys factor is 9.3. That makes the band 0.27 eV wide at half its height in the cold, and 0.34 eV at 300 K. The two states' parabolas cross 0.81 eV up, which is the classical barrier to capture without light. Any error in HSE06's gap passes into these energies. Stiff modes rule the phonons' mean energy, so the Huang–Rhys factor is a lower bound. In our tests in GaN, this method's emission peaks were 0.15 to 0.9 eV too low.", "At a charge of +1, where it isn't stable, the last carriers may be the band's own, which only so small a cell holds near the defect. The level (0/−1) lies inside r²SCAN's own conduction band, and would leave the gap if it moved with that edge to HSE06's. Only the nearest neighbours are listed, so longer bonds may be left out.", "The remaining notes are on the crystal's structure and ground state.", "Learned potentials relaxed some other structures of this formula and put them higher, and DFT didn't calculate them, so one may still be lower."]}, "run_times": {"this_property": ["Our DFT code, r²SCAN single point (16 atoms, 48 k-points): 11 s on 4 vCPUs (AMD EPYC).", "Our DFT code, HSE06 single point (16 atoms, 90 k-points): 1.8 min on 16 vCPUs (AMD EPYC).", "Our DFT code, r²SCAN single point with band energies (16 atoms, 108 k-points, bands at 4 k-points): 20 s on 4 vCPUs (AMD EPYC).", "Our DFT code, r²SCAN DFPT permittivity and Born charges with their ground state (16 atoms, 32 k-points): 2.6 min on 16 vCPUs (AMD EPYC).", "Our DFT code, r²SCAN DFPT Γ-point phonons with their ground state (16 atoms, 32 k-points): 14 min on 16 vCPUs (AMD EPYC).", "pydefect, finite-size charge corrections, 19 runs: 2 to 3 s each on 4 vCPUs, summing to 39 s.", "Its runs, timed or not, include those on the perfect crystal, and any on an element, but not those behind its hull of competing phases."]}}